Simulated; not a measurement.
{"formula": "Sr2Ni2ZrS5", "space_group": "C2/m", "property": "magnetic moments under pressure", "method": {"name": "r²SCAN, from cells of slightly less and more volume with the shape and atoms relaxed, at 0 K", "program": "dft", "known_error": "In our tests of r²SCAN on three strongly magnetic metals, the net moment's fall with pressure was within 12% of the measured one in two of them, but three times too small in YFe₂, and in 29 crystals whose d ln m/d ln V was 1 or more, another meta-GGA found no magnetic order in half, and typically differed by a factor of two in the rest."}, "notes": ["The remaining notes are on the crystal's structure and ground state.", "Without a U, r²SCAN can turn an insulating sulfide or selenide with moments into a metal, as r²SCAN did GaV₄S₈ in our tests, though most such metals had no gap in HSE06 either.", "r²SCAN can give a metal moments that are too large, or that the real one lacks, and can choose the wrong order."], "caution": "The crystal's structure or ground state is in some doubt; see the notes after the results.", "structure": {"cell": {"a": 13.049, "b": 3.845, "c": 8.736, "beta": 114.27}, "sites": [["Sr", "4i", 0.1762, 0, 0.6956], ["Ni", "4i", 0.448, 0, 0.7198], ["Zr", "2a", 0, 0, 0], ["S", "2d", 0, 0.5, 0.5], ["S", "4i", 0.1497, 0, 0.3096], ["S", "4i", 0.3838, 0, 0.0623]], "relaxed_in": "r²SCAN", "starting_structure": "a calculated one, made by putting other elements into a structure from the Materials Project or the Crystallography Open Database and relaxing it with the learned potential PET-OMat"}, "values": {"log_moment_slope_with_log_volume": 1.59, "hydrostatic_bulk_modulus_GPa": 63.0}, "ground_state": {"method": "r²SCAN", "program": "dft", "energy_above_hull_meV_per_atom": 48, "magnetic_order": "antiferromagnetic"}, "notes_on_the_results": {"notes": ["With 2% less and more volume (steps of 0.02 in ln V), and the shape and atoms relaxed, in the same magnetic order, the pressure changes by +1.33 and −1.19 GPa, which is a bulk modulus of 63.0 GPa. Each 1% of volume changes a by 0.33%, b by 0.29% and c by 0.33%, and the angles too.", "The integral of the spin density's size, which is 0.22 μB per atom, changes by −3.36% when squeezed and by +2.99% when stretched, so d ln m/d ln V is 1.59.", "The remaining notes are on the crystal's structure and ground state.", "Against the structure on which the magnetic orders were first compared, the lowest one's relaxation strains the crystal by up to 1.4% and shifts atoms by up to 0.04 Å."]}, "run_times": {"this_property": ["r²SCAN relaxation in a fixed cell, 7 runs (20 atoms, 216 k-points, spin-polarised): from 50 s (2 steps) to 74 s (4 steps) on 16 vCPUs (AMD EPYC), summing to 7.1 min."]}}